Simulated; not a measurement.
{"formula": "C12H36AgBiI12N4", "space_group": "P-1", "property": "surface energy and band edges", "of": {"face": "(1 0 -1)", "terminations": ["I (out of CH3I), with Ag at 1.27 Å beneath it as cut", "H, with HI at 0.47 Å, 3 H at 0.71 Å, CH3 (out of CH3I) at 0.97 Å and C2HI at 1.33 Å beneath it as cut"]}, "method": {"name": "r²SCAN+rVV10 on a slab", "program": "dft"}, "notes": ["The cut isn't flat, but goes round some atoms.", "The slab's two sides differ, so its energy and stress are their means, and any pair of numbers is in the order of the terminations.", "The slab is bare and stoichiometric. A learned potential (PET-OMat) chose its cut.", "The values leave out spin–orbit coupling.", "The remaining notes are on the crystal's structure and ground state.", "r²SCAN+rVV10 puts Cu's and Ag's filled d levels too high, so such a compound's gap is typically 0.6 to 1.1 eV too narrow, and can close.", "With spin–orbit coupling a gap in r²SCAN+rVV10 is usually too narrow, so it needn't be nearer the real one than the gap without."], "caution": "Some of these results are doubtful; see the notes after them.", "structure": {"cell": {"a": 8.63, "b": 9.34, "c": 12.122, "alpha": 90.06, "beta": 95.14, "gamma": 90.77}, "sites": [["Ag", "1a", 0, 0, 0], ["Bi", "1e", 0.5, 0.5, 0], ["C", "2i", 0.0341, 0.5883, 0.3389], ["C", "2i", 0.0861, 0.4767, 0.259], ["C", "2i", 0.1762, 0.6601, 0.3985], ["C", "2i", 0.3209, 0.1666, 0.6331], ["C", "2i", 0.4142, 0.9967, 0.7812], ["C", "2i", 0.4533, 0.0716, 0.676], ["N", "2i", 0.0515, 0.5968, 0.8006], ["N", "2i", 0.4536, 0.0954, 0.1763], ["H", "2i", 0.0179, 0.6829, 0.8452], ["H", "2i", 0.0368, 0.4641, 0.6019], ["H", "2i", 0.038, 0.3317, 0.7063], ["H", "2i", 0.1117, 0.5275, 0.8545], ["H", "2i", 0.1269, 0.6344, 0.746], ["H", "2i", 0.1536, 0.5242, 0.1961], ["H", "2i", 0.1549, 0.3938, 0.3026], ["H", "2i", 0.2353, 0.7311, 0.3443], ["H", "2i", 0.2137, 0.1077, 0.6086], ["H", "2i", 0.2583, 0.5846, 0.4383], ["H", "2i", 0.2998, 0.2517, 0.6912], ["H", "2i", 0.3115, 0.9273, 0.7677], ["H", "2i", 0.3473, 0.0431, 0.1744], ["H", "2i", 0.3946, 0.0732, 0.8464], ["H", "2i", 0.4481, 0.186, 0.2244], ["H", "2i", 0.4406, 0.864, 0.3057], ["H", "2i", 0.4699, 0.1314, 0.098], ["H", "2i", 0.4767, -0.0079, 0.6135], ["I", "2i", 0.0502, 0.0234, 0.2235], ["I", "2i", 0.1124, 0.7958, 0.5318], ["I", "2i", 0.2029, 0.3081, 0.9766], ["I", "2i", 0.3006, 0.7687, 0.0286], ["I", "2i", 0.3808, 0.2762, 0.4855], ["I", "2i", 0.4591, 0.5419, 0.7471]], "relaxed_in": "r²SCAN+rVV10", "starting_structure": "a measured one from the Crystallography Open Database", "slab": {"atoms": 198, "thickness_A": 22.0, "surface_cell": {"a": 9.34, "b": 14.24, "gamma": 90.5}}}, "values": {"mean_surface_energy_J_per_m2": null, "ionisation_energy_eV": null, "electron_affinity_eV": null}, "ground_state": {"method": "r²SCAN+rVV10", "program": "dft", "energy_above_hull_meV_per_atom": 63, "magnetic_order": "none"}, "notes_on_the_results": {"notes": ["As cut, the slab has an electric field inside, from a polar cut or from charge that passes between its sides, and it wasn't relaxed. Another termination of this face needn't have one. Such a field tilts a slab's levels, and makes its energy depend on its thickness. So its figures are unreliable, and none is given as a value.", "The cut breaks 1.5 Ag–I (3.37 to 3.39 Å) bonds per nm², besides 0.8 H–I (2.69 Å) contacts, for the two new faces together.", "The remaining notes are on the crystal's structure and ground state.", "The ground state's band edges weren't searched for again with spin–orbit coupling, so its gap with that may be too wide."], "on_the_method": {"known_error": "None applies, since it gives no value."}}, "run_times": {"this_property": ["The learned potential PET-OMat, first guess at the structure, which DFT may not use (66 atoms): 28 s on 4 vCPUs (Intel Xeon).", "The learned potential PET-OMat, screening and relaxations of candidate slabs, 10 runs: from 7 s (at most 128 atoms) to 26 min (at most 200 atoms, 13 faces) on 16 vCPUs, summing to 52 min.", "r²SCAN+rVV10 relaxation in a fixed cell, 4 runs (4 k-points, cell with vacuum): from 42 s (66 atoms, 6 steps) to 5.6 min (198 atoms, 8 steps) on 16 vCPUs (Intel Xeon), summing to 13 min.", "r²SCAN+rVV10 single point, 23 runs: from 13 s (66 atoms, 20 k-points) to 12 min (198 atoms, 30 k-points, cell with vacuum) on 16 vCPUs, summing to 60 min.", "r²SCAN+rVV10 single point with band energies, 4 runs: from 15 s (66 atoms, 8 k-points, bands at 1 k-point) to 4.7 min (198 atoms, 4 k-points, bands at 14 k-points, cell with vacuum) on 16 vCPUs (Intel Xeon), summing to 7.0 min.", "HSE06 single point with band energies (66 atoms, 6 k-points, bands at 5 k-points): 62 s on 32 vCPUs (Intel Xeon).", "HSE06 single point, 2 runs (cell with vacuum): 67 s (132 atoms, 1 k-point) and 97 s (66 atoms, 4 k-points) on 16 vCPUs.", "Together these used 37 vCPU-hours.", "These runs were for 7 cuts of its faces together."]}}